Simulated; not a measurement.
{"formula": "Mg2MnPd3", "space_group": "C2/m", "property": "plasma frequency and Fermi velocity", "method": {"name": "r²SCAN", "program": "The DFT code and BoltzTraP2 26.3.1", "known_error": "In our tests on 28 metals, its plasma frequencies missed the measured ones by 13% in the median and were mostly too high, most of all in the magnets Fe and FeSn, at 1.7 and 2.6 times the measured."}, "notes": ["BoltzTraP2 interpolated the bands from 9114 irreducible k-points. The sums over the Fermi surface are at 300 K, without spin–orbit coupling. The plasma frequency is Drude's, unscreened. All electrons are taken to have one mean free path λ, which isn't calculated. Correlations that make electrons heavier are left out.", "These are the figures of the magnetic order that is given, and can change much with that order.", "The remaining notes are on the crystal's structure and ground state.", "r²SCAN can give a metal moments that are too large, or that the real one lacks, and can choose the wrong order."], "caution": "The crystal's structure or ground state is in some doubt; see the notes after the results.", "values": {"plasma_frequency_eV": 4.19, "rms_fermi_velocity_1e5_m_per_s": 5.93, "resistivity_times_mean_free_path_1e-16_ohm_m2": 18.2, "lowest_plasma_frequency_eV": 3.72, "highest_plasma_frequency_eV": 4.68, "resistivity_times_mean_free_path_along_best_axis_1e-16_ohm_m2": 15.2, "resistivity_times_mean_free_path_along_worst_axis_1e-16_ohm_m2": 22.3}, "structure": {"cell": {"a": 8.025, "b": 4.256, "c": 10.896, "beta": 96.55}, "sites": [["Mg", "2a", 0, 0, 0], ["Mg", "2c", 0, 0, 0.5], ["Mg", "4i", 0.3288, 0, 0.3316], ["Mn", "4i", 0.3365, 0, 0.8337], ["Pd", "4i", 0.0044, 0, 0.7527], ["Pd", "4i", 0.3318, 0, 0.0828], ["Pd", "4i", 0.3356, 0, 0.5853]], "relaxed_in": "r²SCAN", "starting_structure": "a calculated one from the Alexandria database"}, "ground_state": {"method": "r²SCAN", "program": "dft", "energy_above_hull_meV_per_atom": 21, "magnetic_order": "antiferromagnetic"}, "notes_on_the_results": {"notes": ["The plasma frequency is 4.68 eV at 20° from [10−1], 4.11 along b and 3.72 at 2° from [101], with a root mean square of 4.19. On their own k-mesh, these sums have 0.29 states per eV and atom at the Fermi level.", "The resistivity times λ is 15.2 × 10⁻¹⁶ Ω m² at 19° from [10−1], 18.5 along b and 22.3 at 2° from [101], with a harmonic mean of 18.2.", "The remaining notes are on the crystal's structure and ground state.", "The crystal's relaxation began in space group P-3m1 with 12 atoms in the primitive cell, and didn't keep that symmetry.", "Against the structure on which the magnetic orders were first compared, the lowest one's relaxation strains the crystal by up to 8.1%."]}, "run_times": {"this_property": ["r²SCAN single point with band energies, 68 runs (24 atoms, 288 k-points, spin-polarised): from 65 s (bands at 64 k-points) to 2.9 min (bands at 254 k-points) on 16 vCPUs, summing to 2.2 h.", "BoltzTraP2, band interpolation and Boltzmann transport, 4 runs (24 atoms, 20 bands): from 6 s (64 irreducible k-points) to 15 s (1,145 irreducible k-points) on 4 vCPUs (AMD EPYC), summing to 38 s.", "BoltzTraP2, band interpolation and Boltzmann transport, 2 runs (24 atoms, 20 bands): 30 s (3,234 irreducible k-points) and 3.7 min (9,114 irreducible k-points) on 32 vCPUs.", "Together these used 37 vCPU-hours."]}}